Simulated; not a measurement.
{"formula": "CaSc5Bi6", "space_group": "C2/m", "property": "Bader charges", "method": {"name": "r²SCAN+rVV10, with Bader's analysis of the density", "program": "our DFT code", "known_error": "In our tests on over 100 crystals, our DFT code's and VASP's mean charges of an element differed by 0.01 e in the median, and by about 0.3 e at most, in perchlorates, where our DFT code's match a calculation with all the electrons."}, "notes": ["A Bader charge is not an oxidation state: in a salt it's usually smaller, and in an alloy it also counts how the atoms share the space.", "Our own script averages the atoms' charges, and gives any maximum of the density on a bond between two like atoms of a non-metal or metalloid to those atoms.", "Electrons between the atoms, as in an electride, count as an atom's unless the density has a maximum there.", "The values leave out spin–orbit coupling."], "structure": {"cell": {"a": 7.416, "b": 12.837, "c": 7.414, "beta": 109.47}, "sites": [["Ca", "2a", 0, 0, 0], ["Sc", "2d", 0, 0.5, 0.5], ["Sc", "4g", 0, 0.3315, 0], ["Sc", "4h", 0, 0.1614, 0.5], ["Bi", "4i", 0.261, 0, 0.7468], ["Bi", "8j", 0.241, 0.3275, 0.7422]], "relaxed_in": "r²SCAN+rVV10", "starting_structure": "a calculated one from the Alexandria database"}, "values": {"mean_charges_e": {"Ca": 1.36, "Sc": 1.55, "Bi": -1.52}, "mean_basin_volumes_Å3": {"Ca": 14.3, "Sc": 12.9, "Bi": 42.3}}, "ground_state": {"method": "r²SCAN+rVV10", "program": "our DFT code", "energy_above_hull_meV_per_atom": 20, "magnetic_order": "none"}, "run_times": {"this_property": ["Our DFT code, r²SCAN+rVV10 single point with Bader charges (12 atoms, 256 k-points): 26 s on 16 vCPUs (AMD EPYC)."]}}